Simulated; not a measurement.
{"formula": "SrFeCmHfO6", "space_group": "F-43m", "property": "effective masses", "method": {"name": "r²SCAN+U without spin–orbit coupling or phonons, as the bare bands' conductivity masses, averaged over each edge's carriers at 300 K", "program": "The DFT code and BoltzTraP2 26.3.1", "known_error": "We have no test on magnets or on bands as narrow as its electrons', whose masses depend strongly on the functional and the U, and whose real carriers often hop as small polarons."}, "notes": ["The distance to the next band is the least at one k-point, among the states within 0.1 eV of the edge.", "The masses are averaged over magnetic domains.", "The moments are held in their order, which a real crystal may have lost at 300 K. Another order, even of nearly the same energy, can halve or double a heavy mass.", "Values are capped at 50 mₑ. A heavier mass is only rough, and the interpolation's noise can make it far too light.", "These masses can depend strongly on the U, and with the same U two codes differed by a quarter in one of our tests. Real carriers in such a crystal may hop as small polarons, which are left out.", "In reality an actinide's 5f bands are much changed by spin–orbit coupling and by correlation, which are left out, so the figures for any edge that is made of them are only a rough guide.", "The remaining notes are on the crystal's structure and ground state.", "Nearly all the compounds of Cm from which the hull is built are copies of like elements' compounds, so a missing competing phase is likelier than usual.", "In our tests on oxides, the gap in r²SCAN with a U missed measured ones by 0.5 eV on average, and was about as often too wide as too narrow.", "With spin–orbit coupling a gap in r²SCAN+U is usually too narrow, so it needn't be nearer the real one than the gap without.", "r²SCAN+U can choose the wrong magnetic order, or give one to a crystal that really has none."], "values": {"electron_mass_mₑ": "over 50", "electron_density_of_states_mass_mₑ": 45, "effective_density_of_conduction_states_at_300_K_per_cm3": 7.7e+21, "distance_to_the_next_conduction_band_of_its_spin_eV": 0.0, "hole_mass_mₑ": 1.6, "hole_density_of_states_mass_mₑ": 4.6, "effective_density_of_valence_states_at_300_K_per_cm3": 2.5e+20, "distance_to_the_next_valence_band_of_its_spin_eV": 0.0}, "structure": {"cell": {"a": 8.01}, "sites": [["Sr", "4a", 0, 0, 0], ["Fe", "4c", 0.25, 0.25, 0.25], ["Cm", "4b", 0.5, 0.5, 0.5], ["Hf", "4d", 0.75, 0.75, 0.75], ["O", "24g", 0.0037, 0.25, 0.25]], "relaxed_in": "r²SCAN+U (U = 2.5 eV on Fe)", "starting_structure": "a guess, made by putting other elements into another crystal's structure, with its cell estimated from like compounds, by learned potentials and a fit to DFT's volumes"}, "ground_state": {"method": "r²SCAN+U", "program": "dft", "energy_above_hull_meV_per_atom": 177, "magnetic_order": "antiferromagnetic"}, "notes_on_the_results": {"notes": ["Electrons: 77 mₑ in all directions. Their density-of-states mass, with all bands and valleys, is 45.4 mₑ. At the edge's own wavevector, the next band of its spin lies 0.06 eV higher. Among the states within 0.1 eV of the edge, that vertical distance falls to zero.", "Two bands of one spin meet at the valence top, to within 5 meV.", "The magnetic cell is twice as large as the crystal's primitive cell. That folds the bands, so the next band can be the same one, brought from another wavevector."]}, "run_times": {"this_property": ["r²SCAN+U single point with band energies, 6 runs (20 atoms, 256 k-points, spin-polarised): from 1.7 min (bands at 32 k-points) to 5.3 min (bands at 320 k-points) on 16 vCPUs, summing to 19 min.", "BoltzTraP2, band interpolation and Boltzmann transport (20 atoms, 26 bands, 475 irreducible k-points): 31 s on 4 vCPUs (Intel Xeon).", "Together these used 5.2 vCPU-hours."]}}